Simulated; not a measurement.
{"formula": "CuGaSeS", "space_group": "Cc", "property": "lattice thermal conductivity", "of": {"temperature_K": 300}, "method": {"name": "the phonons' Boltzmann equation with three-phonon, four-phonon and isotope scattering, and wave-like tunnelling between branches, on forces from r²SCAN", "program": "The DFT code, phono3py 4.13 and FourPhonon 1.3, with our own scripts for the force constants", "known_error": "In our test of r²SCAN near 300 K on 44 crystals that are bonded in three dimensions, it lay typically 13% above single crystals' measured values and 50% above polycrystals', and one in ten was off by a factor of 2."}, "notes": ["Se and S are ordered here on sites with like surroundings, over which a real sample may mix them at random. The conductivity is the ordered model's. Scattering by disorder is left out, so the disordered alloy's may be several times lower, above all where it mixes unlike masses.", "The conductivity is a mean over directions, for the perfect lattice as it is at 0 K, whether or not that survives to this temperature.", "The force constants were fitted to the forces in 178 randomly displaced supercells, with Born charges found by perturbation theory with r²SCAN.", "The strongest bonds set the cubic forces' share, which says little of a loosely held atom.", "The carriers' medians are weighted by the heat that each mode carries, and that of the free path needn't be the product of the other two. These medians follow whichever modes still carry the heat, so more scattering can raise them.", "Branches are counted from the lowest at each wavevector.", "The phonons' mesh has 1,458 wavevectors, and a listed mode's share of the heat is that of all its equivalent wavevectors together. The modes nearest Γ also stand for the longer waves that the mesh misses, so their shares, and those of the lowest frequencies, depend on the mesh.", "Tunnelling between branches is in the conductivity, and is left out of the shares of the heat and of the medians.", "The grains' walls are taken to scatter every phonon. The values by axis within one grain have the bulk crystal's tunnelling.", "Wavevectors q are in the reciprocal axes of the conventional cell. After ≡ comes the shortest equivalent one.", "The remaining notes are on the crystal's structure and ground state.", "r²SCAN puts Cu's and Ag's filled d levels too high, so such a compound's gap is typically 0.6 to 1.1 eV too narrow, and can close."], "structure": {"cell": {"a": 7.725, "b": 7.727, "c": 6.614, "beta": 125.33}, "sites": [["Cu", "4a", 0, 0.1403, 0], ["Ga", "4a", 0.0201, 0.3806, 0.5007], ["Se", "4a", 0.1366, 0.1216, 0.7502], ["S", "4a", 0.139, 0.3764, 0.2509]], "relaxed_in": "r²SCAN", "starting_structure": "a calculated one from the Open Quantum Materials Database"}, "values": {"conductivity_W_per_m_K": 7.4, "conductivity_by_axis_W_per_m_K": {"a": 7.5, "b": 6.5, "c": 8.0}, "principal_conductivities_W_per_m_K": [6.5, 7.5, 8.3], "isotopically_pure_conductivity_W_per_m_K": 7.5, "conductivity_in_100_nm_grains_W_per_m_K": 3.1, "conductivity_by_axis_within_one_100_nm_grain_W_per_m_K": {"a": 3.0, "b": 2.9, "c": 3.2}, "frequency_below_which_heat_is_carried_in_100_nm_grains_cm-1": {"50%": 51, "90%": 102}, "percent_of_heat_by_the_lowest_three_branches_in_100_nm_grains": 81, "lattice_thermal_diffusivity_mm2_per_s": 3.9, "isochoric_heat_capacity_MJ_per_m3_K": 1.9, "heat_carriers": {"median_free_path_nm": 150, "median_speed_km_per_s": 2.5, "median_lifetime_ps": 58, "percent_of_heat_capacity_that_carries_half_the_heat": 0.35}, "frequency_below_which_heat_is_carried_cm-1": {"50%": 37, "90%": 65}, "percent_of_heat_by_frequency_cm-1": {"0 to 20": 23, "20 to 30": 14, "30 to 40": 22, "40 to 50": 15, "50 to 60": 12, "60 to 70": 6, "70 to 80": 2, "80 to 90": 1, "90 to 100": 1, "over 100": 4}, "percent_of_heat_by_branch": {"1": 38, "2": 32, "3": 22, "4": 1, "5": 1, "6": 1, "7 to 24": 5}, "modes_that_carry_the_most_heat": [{"branch": 2, "at": "q = (1/9, 0, −1/9)", "equivalent_wavevectors": 2, "frequency_cm-1": 14, "speed_km_per_s": 2.5, "lifetime_ps": 530, "percent_of_heat": 3.1}, {"branch": 3, "at": "q = (1/9, 0, 0)", "equivalent_wavevectors": 2, "frequency_cm-1": 31, "speed_km_per_s": 5.2, "lifetime_ps": 120, "percent_of_heat": 3.0}, {"branch": 3, "at": "q = (1/9, 1/9, 0)", "equivalent_wavevectors": 4, "frequency_cm-1": 37, "speed_km_per_s": 4.8, "lifetime_ps": 73, "percent_of_heat": 2.6}, {"branch": 1, "at": "q = (1/9, 1/9, 0)", "equivalent_wavevectors": 4, "frequency_cm-1": 18, "speed_km_per_s": 2.8, "lifetime_ps": 210, "percent_of_heat": 2.5}, {"branch": 3, "at": "q = (0, 0, 1/9)", "equivalent_wavevectors": 2, "frequency_cm-1": 33, "speed_km_per_s": 4.6, "lifetime_ps": 120, "percent_of_heat": 2.4}, {"branch": 1, "at": "q = (1/9, 0, −1/9)", "equivalent_wavevectors": 2, "frequency_cm-1": 14, "speed_km_per_s": 2.4, "lifetime_ps": 420, "percent_of_heat": 2.4}, {"branch": 1, "at": "q = (1/9, 1/9, −1/9)", "equivalent_wavevectors": 4, "frequency_cm-1": 18, "speed_km_per_s": 2.9, "lifetime_ps": 190, "percent_of_heat": 2.3}, {"branch": 2, "at": "q = (1/9, 0, 0)", "equivalent_wavevectors": 2, "frequency_cm-1": 14, "speed_km_per_s": 2.4, "lifetime_ps": 440, "percent_of_heat": 2.3}], "heat_capacity_weighted_anharmonic_linewidth_percent_of_frequency": 2.1, "cubic_forces_at_classical_thermal_displacements_percent_of_harmonic": 20, "four_phonon_percent_of_heat_carrying_phonons_scattering": 11, "tunnelling_percent_of_conductivity": 2}, "ground_state": {"method": "r²SCAN", "program": "dft", "energy_above_hull_meV_per_atom": 5, "magnetic_order": "none"}, "notes_on_the_results": {"notes": ["The direction of the lowest principal value lies along b.", "The conductivity would be 13% higher without four-phonon scattering, and 1% lower in the relaxation-time approximation.", "Our own correction for the longest sound waves, which phono3py's mesh samples poorly, gives 17% of the conductivity.", "Tunnelling isn't calculated again for the mean values without four-phonon scattering, with one isotope of each element and in grains, but is held at 0.13 W/(m K).", "By the fitted force constants, the lowest optical mode at Γ is 74 cm⁻¹, moving the atoms mostly along b, with 62% of its kinetic energy on Cu, 20% on Se and 12% on Ga; and the lowest mode of the waves that double the cell, at the zone-boundary point q = (1, 0, 0) ≡ (0, 1, 0), is 59 cm⁻¹, with 55% of its kinetic energy on Cu and 35% on Se.", "A separate calculation of its harmonic spectrum, by frozen waves, found no imaginary mode at its own wavevectors."]}, "run_times": {"this_property": ["Drawing of randomly displaced supercells: 2 s on 4 vCPUs (AMD EPYC).", "r²SCAN single point, 74 runs: from 11 s (40 atoms, 12 k-points) to 33 s (40 atoms, 24 k-points) on 16 vCPUs (AMD EPYC), summing to 20 min.", "r²SCAN single point, 108 runs: from 17 s (24 atoms, 12 k-points) to 57 s (40 atoms, 2×2×2 k-mesh) on 4 vCPUs (AMD EPYC), summing to 59 min.", "r²SCAN DFPT permittivity and Born charges with their ground state (8 atoms, 128 k-points, further k-points of its own for the field's response): 72 s on 16 vCPUs (AMD EPYC).", "phono3py and FourPhonon, phonon Boltzmann transport with three-phonon scattering and randomly sampled four-phonon processes, after a fit of force constants to given forces (8 atoms, 1,458 three-phonon q-points): 4.6 min on 16 vCPUs (Intel Xeon).", "Together these used 11 vCPU-hours."]}}